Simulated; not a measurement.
{"formula": "CsAu", "space_group": "Pm-3m", "property": "an insulator's quasiparticle gap, as photoemission measures it", "method": {"name": "a repeat of G₀W₀, starting from the crystal as relaxed in r²SCAN", "program": "VASP 6.6.1", "settings": {"start": "r²SCAN"}, "as_run": ["G₀W₀ was repeated only on a coarser k-mesh and with the smaller bases, with no estimate of the repeat's own error. The corrections for finer meshes and for the largest basis are our DFT code's in both results, and are unchecked."], "by_quantity": ["band gap, least direct gap: G₀W₀ from r²SCAN"], "the_first_calculation_in_general": "One step of many-body perturbation theory corrects a starting functional's band edges for screened exchange and correlation. Excitons, phonons and spin–orbit coupling, which usually lower absorption edges, are left out. Started from r²SCAN it averaged 0.1 eV above 24 simple solids' measured gaps, and started from HSE06 0.3, scattering by 0.2. From r²SCAN, shallow filled d levels left gaps too narrow, by 1.4 eV in CuCl and 0.5 in ZnO, probably partly because our basis is incomplete. Our DFT code calculates the quasiparticle levels. Our own scripts extrapolate them in plane waves and k-points, interpolate the corrections onto the crystal's denser bands, and for heavy atoms may estimate spin–orbit coupling from its effect in r²SCAN."}, "notes": ["VASP repeated G₀W₀ from r²SCAN on the ground state's structure, with its own PAW files, on 128 k-points. VASP also repeated the runs that extrapolate the basis, up to a cutoff of 260 eV in the screening, on a coarse mesh. The corrections for finer meshes and higher cutoffs are our DFT code's."], "caution": "Some of these results are doubtful; see the notes after them.", "values": {"band_gap_by_G₀W₀_from_r²SCAN_in_eV": 2.4, "least_direct_gap_by_G₀W₀_from_r²SCAN_in_eV": 3.09, "excess_of_the_least_direct_gap_over_the_band_gap_by_G₀W₀_from_r²SCAN_in_eV": 0.69}, "structure": {"cell": {"a": 4.274}, "sites": [["Cs", "1a", 0, 0, 0], ["Au", "1b", 0.5, 0.5, 0.5]], "relaxed_in": "r²SCAN", "starting_structure": "a measured one from the Crystallography Open Database"}, "notes_on_the_results": {"notes": ["Band gap by G₀W₀: 2.40 eV with VASP's runs in place of those of our DFT code, against 2.43 from our DFT code alone. The least direct gap is 3.09 eV, against 3.09.", "G₀W₀ was repeated only on a coarser k-mesh and with the smaller bases, with no estimate of the repeat's own error. The corrections for finer meshes and for the largest basis are our DFT code's in both results, and are unchecked."]}, "run_times": {"this_calculation": ["VASP, G₀W₀@r²SCAN quasiparticle energies with their ground state, 4 runs (2 atoms): from 45 s (2×2×2 k-mesh, 192 bands, 100 eV screening cutoff) to 3.6 min (128 k-points, 192 bands, 100 eV screening cutoff) on 16 vCPUs, summing to 7.3 min."]}}